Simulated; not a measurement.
{"formula": "Na2PdO3", "space_group": "C2/m", "property": "effective masses", "method": {"name": "r²SCAN without spin–orbit coupling or phonons, as the bare bands' conductivity masses, averaged over each edge's carriers at 300 K", "program": "The DFT code and BoltzTraP2 26.3.1", "known_error": "We have no test on the edges of a gap that may lie between d levels, whose masses depend strongly on the functional."}, "notes": ["A carrier's mass is the harmonic mean over directions.", "The distance to the next band is the least at one k-point, among the states within 0.1 eV of the edge.", "Coordinates of k are in the reciprocal axes of the conventional cell.", "The remaining notes are on the crystal's structure and ground state.", "In our tests on compounds of Rh, Ir, Pd, Pt or Au with oxygen or a halogen, the gap in r²SCAN was typically 30 to 50% narrower than HSE06's, which may itself be too wide."], "caution": "Some of these results are doubtful; see the notes after them.", "values": {"electron_mass_mₑ": 1.7, "electron_masses_by_direction_mₑ": {"along b": 1.3, "at 13° from [101]": 1.4, "at 15° from [10−1]": 3.2}, "electron_density_of_states_mass_mₑ": 2.6, "effective_density_of_conduction_states_at_300_K_per_cm3": 1.1e+20, "conduction_bottom_at": "near k = (0.22, 1, 0.34)", "distance_to_the_next_conduction_band_eV": 0.22, "hole_mass_mₑ": 2.4, "hole_masses_by_direction_mₑ": {"along a": 1.8, "along b": 1.8, "normal to the ab plane": 7.4}, "hole_density_of_states_mass_mₑ": 4.6, "effective_density_of_valence_states_at_300_K_per_cm3": 2.5e+20, "valence_top_at": "zone-boundary point k = (0, 1, 0)", "distance_to_the_next_valence_band_eV": 0.23}, "structure": {"cell": {"a": 5.374, "b": 9.307, "c": 5.589, "beta": 108.99}, "sites": [["Na", "2a", 0, 0, 0], ["Na", "2d", 0, 0.5, 0.5], ["Na", "4g", 0, 0.3411, 0], ["Pd", "4h", 0, 0.167, 0.5], ["O", "4i", 0.2089, 0, 0.7098], ["O", "8j", 0.2478, 0.1817, 0.2905]], "relaxed_in": "r²SCAN", "starting_structure": "a calculated one from the Open Quantum Materials Database"}, "ground_state": {"method": "r²SCAN", "program": "dft", "energy_above_hull_meV_per_atom": 0, "magnetic_order": "none"}, "notes_on_the_results": {"notes": ["The gap of these bands, 1.43 eV, is well under HSE06's with spin–orbit coupling, 2.75, so their edges may be other states than the real ones, or have other shapes."]}, "run_times": {"this_property": ["r²SCAN single point with band energies, 5 runs (12 atoms, 84 k-points): from 7 s (bands at 129 k-points) to 9 s (bands at 320 k-points) on 16 vCPUs (AMD EPYC), summing to 42 s.", "r²SCAN single point with band energies (12 atoms, 84 k-points, bands at 1 k-point): 7 s on 4 vCPUs (AMD EPYC).", "BoltzTraP2, band interpolation and Boltzmann transport (12 atoms, 5 bands, 652 irreducible k-points): 15 s on 4 vCPUs (AMD EPYC).", "Together these used 13 vCPU-minutes."]}}